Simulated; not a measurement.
{"formula": "C12H9NO4", "space_group": "P-1", "property": "orbital make-up of the electronic states", "method": {"name": "r²SCAN+rVV10, with Löwdin's projections of the states", "program": "our DFT code", "known_error": "In our tests on 61 crystals, our DFT code and VASP agreed within 0.05 eV on a centre and 1 point on a share nine times in ten, but another choice of orbitals often changes a share by 10 to 60% of itself, and typically moves a centre by 0.1 eV, or by 0.3 for an early metal's d and 0.7 for a metal's p."}, "notes": ["Our DFT code projects the states on free atoms' orbitals, made orthogonal by Löwdin's method, and our own script averages over energy, so counts and shares are approximate.", "A shell's centre is the mean energy of the middle 80% of its filled states, over all its element's atoms, and its marks are the means around their 10% and 90% points. Its count includes its share of the bonds, so a formally empty shell has one too.", "Energies are from the valence-band top, and states are counted down to −12 eV. A shell may have gaps between its marks, so its centre is a mean and needn't be a level. Weight in a distant band can pull a mark far out, and the centre too.", "The shares of the highest filled and the lowest empty state are means over any states that are degenerate with them. Those within 0.3 eV can differ, since a flatter band nearby can outweigh that state.", "The rest of the states lies in shells that aren't named, such as most elements' outer s, or in no orbital, as between the atoms.", "The remaining notes are on the crystal's structure and ground state.", "In a crystal of molecules, the gap in r²SCAN+rVV10 was typically 35 to 45% narrower than by G₀W₀ in our tests."], "caution": "Some of these results are doubtful; see the notes after them.", "structure": {"cell": {"a": 6.484, "b": 7.091, "c": 11.443, "alpha": 79.1, "beta": 78.68, "gamma": 76.2}, "sites": [["C", "2i", 0.0193, 0.2144, 0.1609], ["C", "2i", 0.0887, 0.7205, 0.5202], ["C", "2i", 0.0829, 0.6909, 0.3179], ["C", "2i", 0.138, 0.2326, 0.6659], ["C", "2i", 0.1319, 0.202, 0.4638], ["C", "2i", 0.1386, 0.8292, 0.8812], ["C", "2i", 0.1672, 0.7044, 0.6352], ["C", "2i", 0.2005, 0.1593, 0.3389], ["C", "2i", 0.2021, 0.2879, 0.0791], ["C", "2i", 0.2005, 0.6656, 0.4119], ["C", "2i", 0.2496, 0.1779, 0.556], ["C", "2i", 0.4486, 0.2643, 0.901], ["H", "2i", 0.1256, 0.8238, 0.9774], ["H", "2i", 0.163, 0.6452, 0.2323], ["H", "2i", 0.2255, 0.2168, 0.7398], ["H", "2i", 0.2823, 0.8629, 0.8231], ["H", "2i", 0.3712, 0.6015, 0.4008], ["H", "2i", 0.4216, 0.1219, 0.5444], ["H", "2i", 0.3879, 0.407, 0.8507], ["H", "2i", 0.4324, 0.7192, 0.0488], ["H", "2i", 0.5147, 0.1535, 0.8422], ["O", "2i", 0.2742, 0.1939, 0.984], ["O", "2i", 0.2712, 0.4222, 0.0973], ["O", "2i", 0.3464, 0.6402, 0.6594], ["O", "2i", 0.3748, 0.0813, 0.29], ["N", "2i", 0.0149, 0.2223, 0.2832]], "relaxed_in": "r²SCAN+rVV10", "starting_structure": "a measured one from the Crystallography Open Database"}, "values": {"filled_shells": {"C 2p": {"electrons_per_atom": 2.6, "centre_eV": -4.59, "lower_mark_eV": -9.2, "upper_mark_eV": -0.7}, "H 1s": {"electrons_per_atom": 0.7, "centre_eV": -5.06, "lower_mark_eV": -9.4, "upper_mark_eV": -2.4}, "O 2p": {"electrons_per_atom": 4.5, "centre_eV": -3.19, "lower_mark_eV": -6.6, "upper_mark_eV": -0.5}, "N 2p": {"electrons_per_atom": 3.6, "centre_eV": -5.67, "lower_mark_eV": -11.1, "upper_mark_eV": -0.3}}, "shares_within_0.3_eV_of_the_valence_band_top_percent": {"C 2p": 62, "O 2p": 20, "N 2p": 16, "the rest": 1}, "shares_within_0.3_eV_of_the_conduction_band_bottom_percent": {"C 2p": 71, "O 2p": 26, "the rest": 2}, "shares_of_the_highest_filled_state_percent": {"C 2p": 60, "O 2p": 19, "N 2p": 19, "H 1s": 1, "the rest": 1}, "shares_of_the_lowest_empty_state_percent": {"C 2p": 73, "O 2p": 24, "the rest": 2}}, "ground_state": {"method": "r²SCAN+rVV10", "program": "our DFT code", "energy_above_hull_meV_per_atom": 255, "magnetic_order": "none"}, "notes_on_the_results": {"notes": ["What a shell has below the lowest energy that is counted, as in the 2s bands of N, O and F, is left out, so its count can be short. That limit may run through a band here, so the marks and centres of N 2p may depend on it.", "The remaining notes are on the crystal's structure and ground state.", "Its volume ends 9% smaller than in the measured structure from which it began. The calculation leaves out thermal and zero-point expansion."]}, "run_times": {"this_property": ["Our DFT code, r²SCAN+rVV10 single point with density of states (52 atoms, 48 k-points, 360-point k-mesh for the density of states): 2.1 min on 16 vCPUs (AMD EPYC)."]}}